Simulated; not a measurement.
{"formula": "Ba2YGaTe5", "space_group": "Cmc2_1", "property": "point defect", "of": {"defect": "Fe on Ga's site"}, "method": {"name": "HSE06 supercell at one k-point, with the atoms held where r²SCAN+rVV10 left them after a search in PBEsol, and corrected for its size", "program": "VASP 6.6.1, with our DFT code for the band gap and the permittivities, and pydefect 0.10.1 for the correction", "known_error": "Twelve levels of V to Ni in five semiconductors, none an oxide or halide, lay 0.2 eV too near the valence band on average and up to 0.75."}, "notes": ["Charges from +3 to −3 were calculated, in a supercell of 54 atoms whose images lie 12.1 Å apart. There, at one mean-value k-point, away from Γ, VASP relaxed 35 defect structures with PBEsol, and then, with r²SCAN+rVV10, the best at each charge that the defect held. A relaxation stops, often at its first step in the second functional, once it is predicted to gain under 4 meV more in the first or 8 meV in the second, and that gain is counted. One that runs out of steps may have up to 50 meV left. The size correction (after Kumagai and Oba) uses a static permittivity of 13.4 to 14.4 by axis.", "Where Fe has a partly filled d or f shell, its levels are less sure, since its structures and spins come from semilocal functionals, and a hybrid too can misplace such a shell.", "Only the nearest neighbours are listed, so longer bonds may be left out.", "The remaining notes are on the crystal's structure and ground state.", "Without spin–orbit coupling, a narrow gap in r²SCAN+rVV10 of a compound of Sb, Te, Hg or Tl can be too wide as well as too narrow.", "With spin–orbit coupling a gap in r²SCAN+rVV10 is usually too narrow, so it needn't be nearer the real one than the gap without."], "values": {"host_band_gap_eV": 1.08, "stable_charges": [0, -1], "transition_levels": [{"charges": "0/-1", "above_valence_band_eV": 0.44, "below_conduction_band_eV": 0.64}]}, "structure": {"cell": {"a": 4.467, "b": 20.16, "c": 14.149}, "sites": [["Ba", "4a", 0, 0.1215, 0], ["Ba", "4a", 0, 0.1268, 0.3612], ["Y", "4a", 0, 0.204, 0.6625], ["Ga", "4a", 0, 0.4405, 0.2609], ["Te", "4a", 0, 0.0439, 0.653], ["Te", "4a", 0, 0.2969, 0.0175], ["Te", "4a", 0, 0.3126, 0.3168], ["Te", "4a", 0, 0.3518, 0.6795], ["Te", "4a", 0, 0.4984, 0.9207]], "relaxed_in": "r²SCAN+rVV10", "starting_structure": "a measured one from the Crystallography Open Database"}, "ground_state": {"method": "r²SCAN+rVV10", "program": "our DFT code", "energy_above_hull_meV_per_atom": 0, "magnetic_order": "none"}, "notes_on_the_results": {"notes": ["VASP then ran HSE06 on three of the defect's structures and on the perfect cell, with the atoms held. Those are the states that were stable in r²SCAN or might become so, with any other spin that lay lowest in PBEsol but that neither of the two could hold, and the hybrid hasn't tested any other charge. The valence-band top is the perfect cell's highest level, moved by r²SCAN's step from its k-point to the true top, and the gap of 1.1 eV is HSE06's by our DFT code. These values leave out spin–orbit coupling, which narrows the ground state's gap by 0.23 eV.", "As the Fermi level rises through the gap, the defect's charge goes from 0 to −1. (0/−1) lies 0.44 eV above the valence-band top and 0.64 eV below the conduction-band bottom. No positive state was found to be stable in the gap.", "Counting from the valence-band top, the study from r²SCAN+rVV10's energies, in the same gap, has (0/−1) at 0.83 eV.", "At a charge of −1, with four unpaired electrons and 95% of the atoms' spin on one Fe, it has 4 Te at 2.60 to 2.72 Å, where Ga had 4 Te at 2.58 to 2.72 Å. At a charge of 0, with five unpaired electrons and 85% of the atoms' spin on one Fe, it has 4 Te at 2.54 to 2.68 Å, where Ga had 4 Te at 2.58 to 2.72 Å.", "In HSE06 some of the charge is in a band at a charge of −3, so that state is left out."]}, "run_times": {"this_property": ["Our DFT code, r²SCAN single point (18 atoms, 20 k-points): 29 s on 4 vCPUs (AMD EPYC).", "Our DFT code, r²SCAN single point (18 atoms, 81 k-points): 22 s on 16 vCPUs (AMD EPYC).", "Our DFT code, r²SCAN single point with band energies, 2 runs (18 atoms, 40 k-points): 23 s (bands at 16 k-points) and 54 s (bands at 66 k-points) on 16 vCPUs (AMD EPYC).", "Our DFT code, r²SCAN single point with band energies (18 atoms, 40 k-points, bands at 4 k-points): 37 s on 4 vCPUs (AMD EPYC 9R45).", "Our DFT code, HSE06 single point with band energies (18 atoms, 24 k-points, bands at 1 k-point): 4.0 min on 32 vCPUs (AMD EPYC).", "Our DFT code, r²SCAN DFPT Γ-point phonons, permittivity and Born charges with their ground state (18 atoms, 81 k-points, further k-points of its own for the field's response): 16 s on one H100 GPU.", "pydefect, finite-size charge corrections, 40 runs: 2 to 3 s each on 4 vCPUs, summing to 1.8 min.", "Its runs, timed or not, include those on the perfect crystal, and the semilocal search for the defect's structures."]}}